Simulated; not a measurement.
{"property": "migration barrier of a dopant or an impurity", "host": "Ga2O3", "host_structure": "β-phase", "guest": "Cu", "defect": "interstitial Cu", "charge": 1, "unpaired_electrons": 0, "choice_of_charge": "A rough first look in r²SCAN tried the charges +2, +1 and 0, and set aside 0, for which it had no lowest form that held its carriers. This one was taken as the lowest of the rest over part of the gap. It needn't be the stable one at a given Fermi level.", "definition": "The highest point of the lowest path that was found on which the guest can travel without end in at least one direction, counted from the defect's lowest form (a form is a relaxed local minimum), at a fixed charge and spin. As for diffusion in equilibrium, the path needn't pass through that form, though a guest that starts there has to get out of it first. The guest may take a host atom's site while that atom stays beside it (within 3.3 Å for the lowest form, unless the path has a lower one, and about 4.5 Å on the way, or 0.3 Å more in the larger cell). It leaves out the energy to form the defect, and any trapping at others.", "method": "Plane-wave PAW DFT in our DFT code, on the host's r²SCAN lattice, with the supercell fixed and all atoms free. Forms were relaxed from many starts and joined by climbing-image elastic bands, in r²SCAN at 420 eV, in 90 sites with one mean-value k-point. The search then went on from its low forms and hops in 240 sites with one mean-value k-point. In all it took 109 relaxations and 56 bands in r²SCAN. r²SCAN's barrier is from single points on the deciding structures, at 520 eV with 2×2×2 k-points. HSE06's adds to each of those the change from r²SCAN to HSE06 in the 90-site cell, where both relaxed the forms and the bands. HSE06 had no search of its own. The barrier has no spin polarisation. Single points at 420 eV, with the searches' k-points, then tested the lowest form and the highest saddle against r²SCAN's triplet and, if that lay under 2.5 eV above, against a start with opposite spins. Warnings about magnetism can come from those. A charged cell has a uniform background, and no correction, which would nearly cancel in a barrier. There is no zero-point, thermal, spin–orbit or added dispersion term.", "known_errors": "Against measured barriers of interstitials, r²SCAN missed 13 in covalent semiconductors, mostly silicon, by 0.11 eV on average (at worst 0.75 too low); 5 of H, Li and He in TiO₂, SnO₂ and In₂O₃ by 0.42 eV on average (at worst 1.15 too low); and 10 loosely measured ones, most in nitrides, by 0.43 eV on average (at worst 1.15 too low). HSE06 did about as well. None was of a halogen or in HfO₂, ZrO₂ or Al₂O₃, and a measured barrier can include trapping or be along a harder direction. The search can miss a lower form or path. A second one, with other random starts and twice the effort, moved 3 of 97 barriers by over 0.1 eV. VASP, on the same structures, came within 0.02 eV of 18 r²SCAN barriers of closed-shell defects in hosts with a gap, on average, and 0.11 at worst.", "migration_barrier_eV": {"r2SCAN": 0.21, "HSE06": 0.16}, "r2SCAN_barrier_is_for_travel": "along [0 1 0]", "directions": {"about": "These are r²SCAN's as relaxed, and those by extent count from form A. Directions and planes are in the conventional cell, and stand for their equivalents, which together may span more dimensions than one path does. All but the lowest had a lighter search, and so are upper bounds.", "r2SCAN_barriers_by_extent_of_travel_eV": {"along [0 1 0]": 0.21, "within the (2 0 -1) plane": 1.62, "in all three dimensions": 1.88}}, "path": {"about": "Structures and energies here are r²SCAN's as relaxed, before the final single points, and energies count from form A. A letter stands for all of a form's copies by symmetry, and a hop may be taken either way. Up to five of the lowest forms are listed, with those on the path. Other atoms than those named may lie well off their sites.", "forms": {"A": {"r2SCAN_energy_eV": 0.0, "is": "Cu between the sites. Nearest to the guest are 2 O at 1.79 Å."}, "B": {"r2SCAN_energy_eV": 0.48, "is": "Cu between the sites. Nearest to the guest are 2 O at 1.85 to 1.88 Å, 2 O at 2.18 to 2.20 Å and 1 Ga at 2.29 Å."}, "C": {"r2SCAN_energy_eV": 0.79, "is": "Cu between the sites. Nearest to the guest are 4 O at 1.85 to 2.13 Å and 1 Ga at 2.26 Å."}, "D": {"r2SCAN_energy_eV": 1.18, "is": "Cu between the sites. Nearest to the guest are 2 O at 1.78 Å."}, "E": {"r2SCAN_energy_eV": 1.28, "is": "Cu 0.9 Å from a site of Ga, with a displaced Ga atom 2.3 Å from it. Nearest to the guest are 2 O at 1.78 Å."}}, "hops": [{"hop": 1, "between": ["A", "A"], "largest_moves": "Cu by 1.5 Å", "r2SCAN_energies_along_it_eV": [0.0, 0.09, 0.21, 0.09, 0.0], "is_the_highest": true}], "a_sequence_of_hops_that_repeats": [1], "at_the_highest_saddle": "Nearest to the guest are 3 O at 1.84 to 1.99 Å."}, "r2SCAN_as_relaxed_by_sites_in_the_supercell_eV": {"90": 0.21, "240": 0.21, "90, for the larger cell's form and saddle": 0.22}, "structures": {"about": "The cells are the host's r²SCAN ones. The atoms are those within 4.5 Å of the guest, in Å from it, as r²SCAN relaxed them. The saddle needn't lie beside the lowest form.", "space_group": "C2/m (12)", "conventional_cell_ang": [[12.255, 0.0, 0.0], [0.0, 3.039, 0.0], [-1.386, 0.0, 5.64]], "supercell_ang": [[13.641, 0.0, -5.64], [-2.772, 9.117, 11.281], [-2.772, -9.117, 11.281]], "lowest_form": ["Cu 0.00 0.00 0.00", "O 1.50 0.80 -0.57", "O -1.50 -0.80 0.58", "Ga -1.86 -0.80 -1.34", "Ga 1.86 0.80 1.34", "O -0.35 -0.77 -2.48", "O 0.35 0.77 2.48", "O 1.25 -2.25 -0.63", "O -1.25 2.25 0.64", "Ga 1.68 -0.80 -1.89", "Ga -1.68 0.80 1.89", "Ga 1.69 -2.27 1.16", "Ga -1.69 2.27 -1.15", "O 2.72 -0.79 1.49", "O -2.73 0.79 -1.49", "O -0.31 2.24 -2.42", "O 0.31 -2.24 2.43", "Ga 1.60 2.33 -1.81", "Ga -1.60 -2.33 1.81", "O 1.73 0.74 -3.17", "O -1.74 -0.74 3.18", "O 3.53 -0.77 -1.46", "O -2.73 -2.36 -1.49", "O 2.72 2.36 1.49", "O -3.53 0.77 1.46", "Ga -0.18 0.75 -3.87", "Ga 0.18 -0.75 3.87", "O -1.21 -3.80 0.62", "O 1.21 3.80 -0.61", "O 1.73 -2.28 -3.20", "O -1.74 2.28 3.21", "Ga -1.66 -3.83 -1.16", "Ga 1.66 3.83 1.16", "O 3.50 2.30 -1.46", "O -3.50 -2.30 1.47", "Ga 1.56 -3.81 -1.77", "Ga -1.56 3.81 1.78"], "highest_saddle": ["Cu 0.00 0.00 0.00", "O 1.71 0.00 -0.67", "O -1.19 1.50 0.54", "O -1.19 -1.50 0.54", "Ga 2.05 0.00 1.26", "Ga -1.58 0.00 1.90", "O 0.54 0.00 2.42", "Ga -1.59 -1.54 -1.30", "Ga -1.59 1.54 -1.30", "O -0.15 -1.51 -2.50", "O -0.15 1.51 -2.50", "O -2.55 0.00 -1.55", "Ga 1.81 -1.56 -1.89", "Ga 1.81 1.56 -1.89", "O 1.39 -3.02 -0.68", "O 1.39 3.02 -0.68", "O 2.90 -1.58 1.43", "O 2.90 1.58 1.43", "O -3.39 0.00 1.40", "Ga 1.85 -3.05 1.09", "Ga 1.85 3.05 1.09", "O 1.91 0.00 -3.24", "Ga -1.40 -3.06 1.73", "Ga -1.40 3.06 1.73", "O -1.57 -1.51 3.14", "O -1.57 1.51 3.14", "O 0.49 -3.00 2.38", "O 0.49 3.00 2.38", "Ga 0.00 0.00 -3.93", "Ga 0.36 -1.52 3.82", "Ga 0.36 1.52 3.82", "O -2.52 3.08 -1.52", "O -2.52 -3.08 -1.52", "O 3.69 -1.54 -1.53", "O 3.69 1.54 -1.53"]}, "warnings_in_any_run_including_those_set_aside": {"cutoff_below_recommended": "The cutoff of 420 eV is below the recommended 500 eV.", "changed_orbitals": "An atom's p, d or f electrons moved to other orbitals or atoms between two SCF runs.", "neb_end_point": "The first end point is at least 0.364 eV higher than another geometry on the same side of the energy maximum, so the barrier from this end point is underestimated."}, "run_times": ["a first look at one charge, with several r²SCAN relaxations side by side, in our DFT code (91 atoms): 413 s on 16 vCPUs (AMD EPYC).", "a stretch of the search, which is many r²SCAN relaxations and elastic bands, in our DFT code, 2 runs (91 to 241 atoms): 4,149 to 4,779 s each on 16 vCPUs (AMD EPYC).", "r²SCAN single point, in our DFT code, 2 runs (91 atoms): 20 to 31 s each on 16 vCPUs (AMD EPYC).", "r²SCAN single point, at the higher cutoff and on the finer mesh, in our DFT code, 2 runs (241 atoms): 272 to 341 s each on 16 vCPUs (AMD EPYC).", "relaxations in r²SCAN and then in HSE06, in our DFT code (91 atoms): 79 s on 16 vCPUs (AMD EPYC).", "elastic bands in r²SCAN and then in HSE06, with their ends' relaxations, in our DFT code (91 atoms): 319 s on 16 vCPUs (AMD EPYC).", "HSE06 single point, in our DFT code (91 atoms): 52 s on 16 vCPUs (AMD EPYC).", "r²SCAN single points that test a closed shell against spin-polarised states, in our DFT code, 3 runs (91 to 241 atoms): 59 to 379 s each on 16 vCPUs (AMD EPYC)."]}